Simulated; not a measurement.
{"material": "amorphous ZnSnO₃", "defect": "Ge in place of Zn", "method": "These results are calculated by density functional theory, in the hybrid HSE06 unless a key names another functional. The film is modelled by 6 periodic cells, with no surface, which were chosen from 8 for a low energy and a wide gap. First the learned potential PET-MAD-S 1.6 quenched them from the melt at about 60 K/ps, with springs to keep hot anions from pairing. r²SCAN then aged each by keeping whichever of over 100 local disturbances lowered it, and r²SCAN+rVV10 relaxed it to zero stress. Plain r²SCAN then relaxed its atoms once more. Each site is a random Zn atom of a cell. The film only relaxes about the defect, and isn't melted or annealed with it, so an impurity that was there during growth may be bonded otherwise. Our plane-wave PAW DFT code relaxed each charge at fixed volume and spin, first in r²SCAN (500 eV) from distorted starts and from the neighbouring charges' structures, and then in HSE06 (450 eV) from the best of those, at the k-point (¼, ¼, ¼), with Γ too for the band edges. Spin–orbit coupling and zero-point motion are left out. Charged cells have Kumagai and Oba's correction, and vertical levels that of Gake et al., both in our own code, with the film's dielectric constants from perturbation theory in r²SCAN, at Γ in one to three of its cells.", "known_error": "In our tests, mostly on vacancies, H and main-group guests in oxides and nitrides, a site's thermodynamic level in HSE06 moved by 0.05 eV in VASP at the same structures (root mean square), by 0.2 in a cell four times as large, and by 0.2 with 60% more starts, which moved a mean of six sites by 0.1. Most hardly moved, and a few by 1 eV or more. Those starts moved HSE06's vertical levels by 0.4 eV, and formation energies in both HSE06 and r²SCAN by 0.2, apart from two sites in Si₃N₄. Where we compared them, HSE06's gaps of such cells lay from about 1.5 eV under measured ones (SiO₂ and AlN) to about 1 over (Nb₂O₅), so whether a level near an edge is in a real film's gap isn't settled.", "check_against_measurements": "In HSE06, eleven vertical levels in amorphous oxides were 0.9 eV from measured absorption, photoemission and detrapping energies (root mean square), which misses our bar of 0.6, though an absorption also has the attraction that these leave out. The error in a change was 1.2 eV, against 2.1 for predicting none. HSE06's thermodynamic levels in two silicate glasses failed against redox potentials in melts: under 80% of pairs were in order, and changes were worse than predicting none. A melt compensates each charge and these cells don't, and the errors follow the defect's charge, by about 1 eV for each unit.", "definitions": "A level is the Fermi level at which two relaxed charges are equal in energy, whatever barrier lies between them. A vertical level keeps the atoms of its first charge, and has no attraction between electron and hole. Each method's edges are its own highest filled and lowest empty levels of the same cell with nothing added. They can be tail states, and they and the film's own traps can lie on the miscoordinated atoms that a fast quench leaves. U is the level at which a charge gains an electron less that at which it loses one. It is given only at sites where every carrier is on or beside the defect, and the spin on the Ge changes in both steps with no bond between anions made or broken, so its mean needn't be the difference of the mean levels. A carrier counts as spread if under about half of it lies in a sphere of 15 atoms' volume. So small a cell can't hold a shallow, hydrogen-like state. A state with no unpaired electron is spin-restricted. Each method has its own state of each charge, which is the lowest that it found, except that one with a spread carrier has to be 0.7 eV lower to count, and one with a carrier trapped elsewhere 0.5 eV. Charges that weren't tried can be lower, as the film itself can trap further carriers. A bond is any contact within 0.45 Å of the covalent radii's sum that no third atom bridges at over 80°. Formation energies have the Fermi level at the method's own valence edge, and exchange atoms with Ge and hcp Zn. They leave out what the glass itself gained, where undoing the defect shows a gain. If the Ge held all the change, its formal valence would be the charge plus 2. An atom's spin or share is that in its Voronoi cell.", "charges_tried": ["+2", "+1", "0", "−1"], "site": "3 of 6", "place_angstrom": [9.08, 5.74, -0.34], "bonds_of_the_Zn_that_was_there_in_r2scan": "O at 1.97, O at 1.98, O at 2.02, O at 2.17, O at 2.23 Å", "the_host_cells_atoms_by_number_of_bonds_in_r2scan": {"O": {"2": 1, "3": 41, "4": 21}, "Sn": {"5": 8, "6": 13}, "Zn": {"3": 1, "4": 14, "5": 4, "6": 2}}, "structure_before_relaxing_made_from_the_r2scan_host": {"lattice_angstrom": [[10.747, 0.144, -0.182], [0.147, 10.526, 0.049], [-0.184, 0.046, 11.18]], "positions_angstrom": {"O1": [6.82, 2.32, 3.03], "O2": [4.35, 3.52, 1.99], "O3": [1.56, 0.94, 6.04], "O4": [7.08, 4.97, 2.16], "O5": [7.14, 5.18, 10.19], "O6": [6.42, 7.55, 11.11], "O7": [0.71, 6.9, 3.34], "O8": [3.23, 8.12, 7.2], "O9": [0.74, 7.63, 8.94], "O10": [10.51, 2.65, 7.23], "O11": [6.97, 9.9, 4.93], "O12": [10.38, 9.88, 4.13], "O13": [8.14, 3.71, 7.45], "O14": [9.22, 7.09, 1.08], "O15": [3.57, 2.72, 4.44], "O16": [8.65, 7.45, 4.79], "O17": [3.98, 8.42, 2.37], "O18": [5.56, 3.56, 8.51], "O19": [9.0, 10.28, 1.5], "O20": [3.34, 8.8, 10.35], "O21": [5.9, 2.5, 5.88], "O22": [1.92, 6.29, 5.55], "O23": [2.6, 9.15, 4.46], "O24": [1.3, 2.21, 9.91], "O25": [6.49, 4.95, 4.73], "O26": [5.84, 9.94, 0.78], "O27": [9.66, 2.1, 3.39], "O28": [3.05, 2.8, 7.58], "O29": [10.32, 4.84, 9.75], "O30": [8.89, 2.28, 9.84], "O31": [3.14, 5.52, 3.11], "O32": [10.57, 8.87, 6.55], "O33": [1.15, 9.35, 1.92], "O34": [1.94, 5.27, 8.32], "O35": [4.54, 6.24, 0.67], "O36": [6.33, 1.92, 11.17], "O37": [4.6, 0.31, 3.54], "O38": [4.3, 4.94, 6.59], "O39": [1.01, 3.81, 4.9], "O40": [1.94, 10.29, 8.63], "O41": [1.55, 3.63, 1.38], "O42": [9.92, 10.72, 8.69], "O43": [3.38, 4.0, 10.57], "O44": [7.91, 9.71, 10.26], "O45": [10.13, 5.88, 6.5], "O46": [10.47, 9.08, 10.67], "O47": [4.6, 10.59, 6.8], "O48": [6.67, 6.29, 7.18], "O49": [10.79, 1.36, 0.62], "O50": [6.79, 7.93, 2.67], "O51": [8.1, 8.82, 7.16], "O52": [8.65, 0.95, 5.89], "O53": [4.24, 0.82, 9.42], "O54": [1.63, 6.42, 0.53], "O55": [9.17, 5.02, 3.72], "O56": [5.76, 8.98, 8.79], "O57": [9.34, 3.94, 0.85], "O58": [4.66, 6.38, 8.94], "O59": [1.47, 1.1, 3.34], "O60": [4.83, 7.46, 4.8], "O61": [6.83, 0.99, 8.24], "O62": [3.39, 1.13, 1.27], "O63": [8.62, 7.1, 9.06], "Sn64": [8.69, 1.75, 7.75], "Sn65": [4.8, 8.21, 0.55], "Sn66": [8.45, 3.46, 2.54], "Sn67": [10.47, 0.45, 2.45], "Sn68": [0.3, 7.62, 1.49], "Sn69": [7.52, 6.29, 3.62], "Sn70": [10.86, 5.73, 4.62], "Sn71": [1.47, 1.63, 7.98], "Sn72": [6.08, 0.25, 10.08], "Sn73": [10.66, 3.22, 10.93], "Sn74": [2.84, 7.24, 4.0], "Sn75": [9.73, 8.71, 8.5], "Sn76": [3.09, 5.03, 1.15], "Sn77": [2.69, 2.49, 2.64], "Sn78": [3.8, 9.54, 8.42], "Sn79": [9.28, 0.36, 10.7], "Sn80": [6.56, 6.97, 9.16], "Sn81": [8.96, 9.43, 5.39], "Sn82": [5.5, 9.03, 3.79], "Sn83": [6.33, 4.29, 6.68], "Sn84": [3.76, 4.58, 8.67], "Zn85": [6.49, 9.94, 7.06], "Zn86": [1.63, 7.0, 7.34], "Zn87": [8.45, 6.78, 6.69], "Zn88": [1.22, 9.57, 5.7], "Zn89": [3.29, 12.52, 10.73], "Zn90": [3.48, 0.83, 5.2], "Zn91": [1.49, 9.11, 10.17], "Zn92": [2.88, 10.1, 2.59], "Zn93": [0.2, 2.08, 5.11], "Zn94": [7.9, 8.67, 1.0], "Zn95": [4.91, 1.86, 7.58], "Zn96": [4.62, 6.89, 6.7], "Zn97": [2.78, 4.05, 5.71], "Zn98": [1.08, 5.97, 9.87], "Zn99": [5.31, 3.67, 3.74], "Zn100": [6.99, 3.27, 9.94], "Zn101": [7.03, 1.41, 4.76], "Zn102": [5.46, 1.4, 1.66], "Zn103": [10.04, 4.49, 7.8], "Zn104": [6.26, 5.5, 0.57], "Ge105": [9.08, 5.74, -0.34]}}, "gap_in_hse06_ev": 2.51, "gap_in_r2scan_ev": 1.28, "levels": [{"charges": "+2/+1", "above_valence_edge_in_hse06_ev": null, "below_conduction_edge_in_hse06_ev": null, "notes_on_hse06": ["Here there is no value, as a carrier is spread over the cell at charge +1."]}, {"charges": "+1/0", "above_valence_edge_in_hse06_ev": null, "below_conduction_edge_in_hse06_ev": null, "notes_on_hse06": ["Here there is no value, as a carrier is spread over the cell at charge +1."]}, {"charges": "0/−1", "above_valence_edge_in_hse06_ev": null, "below_conduction_edge_in_hse06_ev": null, "notes_on_hse06": ["Here there is no value, as a carrier is spread over the cell at charge −1."]}, {"charges": "+2/0", "above_valence_edge_in_hse06_ev": 2.57, "below_conduction_edge_in_hse06_ev": -0.06, "above_valence_edge_in_r2scan_ev": 1.57, "notes_on_hse06": ["Here it lies above the conduction edge, so charge 0 is at best metastable."]}], "vertical_levels": [{"from_charge": "0", "to_charge": "+1", "above_valence_edge_in_hse06_ev": 0.31, "below_conduction_edge_in_hse06_ev": 2.2}], "states_in_hse06": [{"charge": "+2", "unpaired_electrons": 0, "lowest_of_the_charges_tried_at_fermi_levels": "throughout the gap", "formation_energy_in_r2scan_ev": -2.02, "correction_included_in_hse06_ev": 0.55, "bonds_of_the_added_Ge": "O at 1.77, O at 1.78, O at 1.82, O at 1.96, O at 2.05 Å", "unpaired_electrons_tried_in_either_method": [0], "starts": {"HSE06": 1, "r²SCAN": 6}, "largest_force_ev_per_angstrom": 0.045, "relaxed_positions_of_atoms_that_moved_over_0.15_angstrom": {"O5": [7.28, 5.13, 10.29], "O14": [9.32, 6.85, 0.82], "O31": [2.97, 5.57, 3.09], "O58": [4.72, 6.3, 9.13], "O63": [8.62, 7.02, 9.27], "Zn93": [0.33, 2.09, 4.94], "Zn94": [7.74, 8.75, 1.01], "Zn103": [10.03, 4.46, 7.65], "Ge105": [9.09, 5.67, -0.48]}}, {"charge": "+1", "unpaired_electrons": 1, "carriers": "some spread over the cell", "bonds_of_the_added_Ge": "O at 1.78, O at 1.79, O at 1.83, O at 1.96, O at 2.03 Å", "atoms_with_most_spin": [{"atom": "Sn66", "spin": 0.04, "from_the_added_atom_angstrom": 3.7, "bonds": "O at 1.99, O at 2.05, O at 2.06, O at 2.06, O at 2.06 Å"}], "unpaired_electrons_tried_in_either_method": [1], "starts": {"HSE06": 2, "r²SCAN": 12}, "largest_force_ev_per_angstrom": 0.026, "relaxed_positions_of_atoms_that_moved_over_0.15_angstrom": {"O5": [7.27, 5.14, 10.29], "O14": [9.3, 6.88, 0.83], "O57": [9.37, 4.09, 0.77], "O58": [4.71, 6.32, 9.09], "O63": [8.62, 7.02, 9.27], "Zn93": [0.31, 2.09, 4.96], "Zn94": [7.76, 8.74, 1.01]}}, {"charge": "0", "unpaired_electrons": 0, "carriers": "on or beside the defect", "formation_energy_in_r2scan_ev": 1.12, "bonds_of_the_added_Ge": "O at 1.87, O at 1.91, O at 2.01, Sn at 3.04 Å", "unpaired_electrons_tried_in_either_method": [0, 2], "starts": {"HSE06": 1, "r²SCAN": 19}, "largest_force_ev_per_angstrom": 0.015, "relaxed_positions_of_atoms_that_moved_over_0.15_angstrom": {"O5": [7.38, 5.21, 10.2], "O7": [0.8, 6.69, 3.26], "O14": [8.99, 7.52, 1.91], "O19": [8.91, 10.52, 1.45], "O23": [2.48, 9.06, 4.44], "O25": [6.55, 5.1, 4.66], "O31": [3.34, 5.5, 3.12], "O33": [0.99, 9.24, 1.94], "O37": [4.46, 0.29, 3.65], "O39": [0.98, 3.8, 5.06], "O49": [10.88, 1.27, 0.54], "O50": [6.55, 7.96, 2.67], "Sn68": [0.13, 7.48, 1.5], "Sn69": [7.77, 6.48, 3.32], "Zn87": [8.36, 6.79, 6.54], "Zn94": [7.75, 8.9, 1.13], "Zn99": [5.06, 4.34, 3.64], "Zn102": [5.53, 1.71, 1.62], "Ge105": [9.24, 5.86, -0.54]}}, {"charge": "−1", "unpaired_electrons": 1, "carriers": "some spread over the cell", "bonds_of_the_added_Ge": "O at 1.87, O at 1.91, O at 2.00 Å", "atoms_with_most_spin": [{"atom": "Sn68", "spin": 0.04, "from_the_added_atom_angstrom": 3.0, "bonds": "O at 1.99, O at 2.01, O at 2.05, O at 2.10, O at 2.31 Å"}], "unpaired_electrons_tried_in_either_method": [1], "starts": {"HSE06": 2, "r²SCAN": 18}, "largest_force_ev_per_angstrom": 0.037, "relaxed_positions_of_atoms_that_moved_over_0.15_angstrom": {"O5": [7.38, 5.21, 10.19], "O7": [0.81, 6.7, 3.27], "O14": [8.99, 7.54, 1.93], "O19": [8.91, 10.53, 1.45], "O25": [6.55, 5.09, 4.66], "O31": [3.35, 5.49, 3.13], "O33": [0.99, 9.25, 1.93], "O37": [4.46, 0.31, 3.65], "O39": [0.98, 3.8, 5.06], "O49": [10.88, 1.28, 0.54], "O50": [6.54, 7.98, 2.66], "Sn68": [0.13, 7.49, 1.51], "Sn69": [7.76, 6.48, 3.33], "Sn82": [5.38, 9.05, 3.87], "Zn87": [8.37, 6.8, 6.55], "Zn94": [7.75, 8.91, 1.14], "Zn99": [5.06, 4.34, 3.64], "Zn102": [5.53, 1.69, 1.63], "Ge105": [9.24, 5.87, -0.54]}}]}